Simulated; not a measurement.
{"material": "amorphous Ge₃₃Te₃₅Se₃₂", "family": "selector and phase-change alloys", "design": {"base": "Ge", "second": "Te", "second_percent": 35, "third": "Se", "third_percent": 32, "fourth": null, "fourth_percent": 0}, "nominal_atomic_percent": {"Ge": 33.0, "Se": 32.0, "Te": 35.0}, "method": "One cell of this glass, which learned potentials quenched from the melt and DFT then relaxed. One cell's values scatter about the glass's. The melts were cooled under a load, which was chosen to bring six trial glasses near their measured densities. So fast a quench leaves more disorder than a real glass has, and the composition may really crystallise or unmix. VASP then calculated the cells in r²SCAN+rVV10 at one k-point, without spin. A cell counts as relaxed if no force is over 0.15 eV/Å. A learned potential proposes how the ions follow a strain or a field, and directions in which it slides are pinned. That can leave one cell's modulus a fifth too high. The moduli are Voigt's averages, an upper bound. Neighbours are counted within 0.4 Å of the sum of their covalent radii but not across four-membered rings, and their means are over the atoms. The mean bond length averages each kind of bond's median. The formation energy is from the elements' crystals and molecules, whose runs had their own cutoff and k-meshes, with no correction. The electrons' responses are plain r²SCAN's. The spectrum is of independent electrons on a finer mesh, with the empty bands raised by HSE06's shift. Tauc's line is fitted where α is 100,000 to 400,000 per cm. The index is at 1550 nm, from that spectrum alone. The index leaves out the defects' absorption, below the Tauc gap or under 0.25 eV in r²SCAN. A nearly gapless cell's index can be a fifth from the others'.", "check_against_measurements": {"summary": "Against measurements on chalcogenide films and glasses, this method's mean error, and its root-mean-square error in a change, were: density 3% low and 4% (32 cases, and 1 with no value); Young's modulus 14% low and 20% (32 cases); index 7% high and 11% (18 cases); dielectric constant κ 4% high and 24% (8 cases, and 2 with no value); Tauc gap 22% low and 29% (27 cases). Over amorphous materials of all sorts, they were 1% high and 2% for 50 bond lengths, and 1% high and 13% for 53 coordination numbers. Between like materials the Tauc gap did no better than predicting no change. There were too few cases to judge dielectric constant κ. No formation energy or thermal conductivity was compared.", "properties": {"density": {"bar": "met", "least_change_taken_as_resolved": "10%"}, "Young's modulus": {"bar": "missed, with an error in a change of 20%, against a bar of 13% and 44% for predicting no change", "least_change_taken_as_resolved": "22%"}, "refractive index": {"bar": "missed, with an error in a change of 11%, against a bar of 3.5% and 22% for predicting no change", "least_change_taken_as_resolved": "13%"}, "mean bond length": {"bar": "missed, with an error in a change of 2.7% among films, against a bar of 2% and 22% for predicting no change", "least_change_taken_as_resolved": "4%"}, "mean coordination number": {"bar": "missed, with an error in a change of 13% (15% among films), against a bar of 10% and 69% for predicting no change", "least_change_taken_as_resolved": "17%"}}, "failed": {"Tauc gap, between like materials": "an error in a change of 29%, against a bar of 9% and 24% for predicting no change"}}, "atoms_in_the_cell": {"Ge": 33, "Se": 32, "Te": 35}, "density_g_per_cm3": 4.946, "youngs_modulus_gpa": 21.792, "mean_coordination": 2.7, "mean_bond_length_angstrom": 2.557, "formation_energy_ev_per_atom": -0.059, "static_dielectric_constant": 18.054, "refractive_index": 3.69, "tauc_gap_ev": 0.745, "bulk_modulus_gpa": 17.008, "shear_modulus_gpa": 8.47, "electronic_dielectric_constant": 11.203, "hse06_gap_between_levels_at_gamma_ev": 0.912, "failures": [], "structure_from_the_learned_potential": {"cubic_cell_side_angstrom": 14.647, "positions_angstrom": {"Ge": [[3.275, 12.457, 5.714], [5.733, 7.373, 8.509], [10.484, 4.24, 14.002], [7.011, 3.249, 13.064], [3.552, 10.139, 4.576], [14.456, 3.096, 9.024], [3.455, 3.77, 5.053], [5.032, 12.239, 13.876], [9.448, 7.119, 1.443], [2.192, 7.147, 14.619], [9.634, 0.433, 5.71], [0.204, 10.814, 6.534], [1.197, 3.994, 2.36], [2.964, 13.024, 11.468], [9.29, 0.003, 13.869], [10.923, 10.413, 1.348], [10.884, 8.125, 12.794], [2.909, 7.563, 3.69], [2.18, 14.218, 0.423], [6.145, 11.036, 7.902], [11.041, 3.278, 7.347], [14.601, 10.902, 10.969], [0.401, 0.802, 12.031], [10.64, 1.887, 11.053], [10.75, 6.256, 6.903], [5.404, 13.863, 2.52], [9.194, 12.081, 6.381], [4.69, 5.949, 12.086], [13.696, 6.387, 0.823], [12.533, 8.472, 9.107], [1.557, 13.646, 2.816], [8.182, 8.717, 5.253], [6.923, 9.257, 11.124]], "Se": [[6.13, 9.901, 5.768], [9.878, 10.322, 4.885], [10.696, 5.006, 8.933], [11.408, 8.201, 2.258], [7.729, 13.685, 5.415], [14.011, 2.858, 11.346], [8.422, 11.34, 8.521], [8.803, 7.779, 13.902], [9.051, 2.013, 7.385], [5.277, 12.937, 11.444], [0.246, 8.451, 0.128], [12.381, 7.937, 6.793], [12.904, 1.862, 7.649], [3.453, 14.376, 4.124], [11.127, 13.426, 6.622], [3.359, 3.095, 2.759], [9.764, 4.754, 1.615], [8.934, 4.402, 12.23], [2.039, 12.273, 13.603], [14.613, 5.419, 8.365], [8.493, 7.03, 6.884], [2.565, 0.709, 11.096], [1.989, 11.618, 9.872], [4.403, 0.334, 0.45], [0.54, 1.158, 14.392], [5.006, 9.638, 9.507], [1.002, 13.062, 6.447], [3.963, 7.348, 1.493], [11.316, 4.577, 5.349], [6.607, 6.739, 10.81], [3.214, 7.831, 12.501], [7.615, 11.335, 13.694]], "Te": [[11.928, 10.37, 13.607], [11.404, 1.75, 13.767], [1.045, 3.646, 5.956], [14.483, 7.235, 10.293], [7.309, 7.85, 2.867], [10.497, 1.58, 3.547], [4.647, 11.285, 2.109], [2.071, 9.137, 6.9], [3.498, 4.316, 10.469], [4.802, 6.043, 5.098], [5.477, 4.944, 14.326], [13.104, 11.023, 8.619], [9.64, 13.95, 2.123], [14.399, 0.331, 4.195], [1.566, 10.954, 2.791], [11.407, 13.948, 10.418], [8.361, 0.342, 11.128], [12.327, 5.885, 12.966], [3.267, 6.309, 8.588], [7.53, 1.628, 0.364], [6.258, 2.184, 10.819], [13.756, 10.161, 4.193], [0.587, 6.129, 3.712], [5.079, 2.304, 6.438], [4.764, 13.232, 7.742], [8.339, 11.093, 1.485], [10.19, 8.544, 10.303], [13.655, 2.519, 2.609], [6.5, 2.034, 4.089], [13.493, 13.264, 12.085], [5.562, 9.457, 13.439], [1.934, 1.926, 8.037], [1.189, 4.71, 14.431], [12.014, 12.302, 2.801], [6.876, 4.849, 3.485]]}}, "structure_relaxed_by_dft": {"cubic_cell_side_angstrom": 14.663, "positions_angstrom": {"Ge": [[3.142, 12.46, 5.742], [5.797, 7.289, 8.564], [10.608, 4.131, 13.981], [7.036, 3.178, 13.092], [3.312, 10.129, 4.629], [14.457, 3.157, 9.119], [3.441, 3.742, 5.067], [5.043, 12.185, 13.892], [9.644, 7.214, 1.218], [2.161, 7.152, 14.544], [9.58, 0.568, 5.876], [0.129, 10.903, 6.637], [1.269, 4.076, 2.289], [3.053, 12.906, 11.412], [9.203, 14.545, 14.034], [10.882, 10.707, 1.182], [11.303, 8.449, 12.901], [2.986, 7.536, 3.682], [2.287, 14.14, 0.403], [6.082, 10.93, 7.785], [11.033, 3.376, 7.463], [14.572, 10.856, 11.092], [0.587, 0.74, 11.966], [10.732, 1.782, 11.155], [10.741, 6.343, 6.939], [5.381, 13.624, 2.537], [9.097, 12.182, 6.374], [4.718, 5.912, 12.12], [13.657, 6.14, 0.487], [12.476, 8.523, 9.161], [1.515, 13.646, 2.749], [8.172, 8.775, 5.156], [6.918, 9.286, 11.131]], "Se": [[5.964, 9.724, 5.682], [9.741, 10.52, 4.717], [10.698, 5.148, 9.012], [11.586, 8.445, 1.881], [7.623, 13.892, 5.582], [14.102, 2.798, 11.443], [8.367, 11.148, 8.406], [9.009, 7.792, 13.726], [8.999, 2.178, 7.527], [5.375, 12.771, 11.377], [0.133, 8.32, 14.563], [12.409, 7.993, 6.84], [12.871, 1.924, 7.75], [3.422, 14.31, 4.082], [11.031, 13.501, 6.746], [3.362, 3.068, 2.761], [10.001, 4.864, 1.55], [8.989, 4.267, 12.263], [2.091, 12.226, 13.566], [14.616, 5.491, 8.498], [8.507, 7.154, 6.879], [2.726, 0.582, 10.965], [1.978, 11.437, 9.943], [4.506, 0.242, 0.494], [0.808, 1.179, 14.332], [5.001, 9.564, 9.458], [0.913, 13.156, 6.524], [3.916, 7.405, 1.427], [11.347, 4.615, 5.43], [6.663, 6.73, 10.901], [3.251, 7.806, 12.469], [7.584, 11.306, 13.85]], "Te": [[11.179, 11.294, 13.387], [11.41, 1.584, 13.911], [1.022, 3.762, 5.968], [14.474, 7.311, 10.382], [7.508, 7.721, 2.763], [10.491, 1.684, 3.72], [4.386, 11.156, 2.005], [1.935, 9.123, 6.886], [3.597, 4.251, 10.45], [4.918, 5.958, 5.055], [5.512, 4.893, 14.348], [13.078, 11.077, 8.708], [9.607, 14.067, 2.332], [14.46, 0.524, 4.044], [1.33, 10.911, 2.831], [11.621, 13.881, 10.521], [8.466, 0.239, 11.185], [12.384, 5.588, 12.786], [3.251, 6.362, 8.738], [7.552, 1.694, 0.47], [6.357, 2.087, 10.837], [13.654, 10.195, 4.354], [0.644, 6.198, 3.651], [4.996, 2.247, 6.503], [4.707, 13.139, 7.74], [8.277, 11.144, 1.657], [10.224, 8.619, 10.377], [13.726, 2.639, 2.444], [6.397, 1.942, 4.144], [13.628, 13.288, 12.311], [5.628, 9.425, 13.518], [1.873, 1.97, 8.026], [1.348, 4.662, 14.353], [11.939, 12.439, 2.867], [7.004, 4.723, 3.562]]}}, "run_times": ["melt and quench on a learned NEP in LAMMPS, and an anneal on PET-MAD-S 1.6, 6 runs (100 atoms): 703 to 890 s each on 4 vCPUs (AMD EPYC, Intel Xeon).", "r²SCAN+rVV10 relaxation in VASP, 6 runs (100 atoms): 306 to 1,236 s each on 16 vCPUs (AMD EPYC, Intel Xeon).", "r²SCAN response to a field in VASP, 4 runs (100 atoms): 1,524 to 3,375 s each on 16 vCPUs (AMD EPYC, Intel Xeon).", "r²SCAN+rVV10 force constants in VASP, 4 runs (100 atoms): 516 to 772 s each on 16 vCPUs (AMD EPYC, Intel Xeon).", "r²SCAN+rVV10 elastic constants in VASP, 6 runs (100 atoms): 632 to 1,698 s each on 16 vCPUs (AMD EPYC, Intel Xeon).", "HSE06 levels in VASP, 4 runs (100 atoms): 175 to 219 s each on 16 vCPUs (AMD EPYC, Intel Xeon).", "r²SCAN optical spectrum in VASP, 4 runs (100 atoms): 480 to 839 s each on 16 vCPUs (AMD EPYC, Intel Xeon)."]}